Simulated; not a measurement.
{"material": "Pm-3n Cr₃Si(100) on Pnma TiB(210)", "family": "joints between two conductors", "design": {"substrate": "TiB", "film": "Cr3Si", "fit": 1}, "method": "One abrupt interface between two stoichiometric slabs in vacuum, at 0 K, with the film strained to the substrate. Indices are on the axes of each space group's standard setting. Each crystal was relaxed beforehand in r²SCAN+rVV10 in VASP. The learned potential PET-MAD ranked its faces and endings, and with D3 chose the arrangement, and but for magnetic metals and some other magnets set the film's thinning and inner displacements and each slab's far face, which DFT holds as they are. r²SCAN+rVV10 in our DFT code (PAW, 480 eV, dipole correction) relaxed up to 6 Å on each side of the interface, and the same atoms of each slab alone, for up to three pairs of endings. The values are those of the pair with the highest work of separation less the cost of its two cuts, which is the potential's less what the bare slabs gain in DFT.", "check_against_measurements": {"summary": "The works were compared with published values for 30 pairs. The 6 pairs of solid elements, whose values rest on estimated surface energies, were 0.27 J/m² off (root mean square), but the 24 of a metal on a carbide, nitride or boride, mostly measured as liquid drops and then raised by 28% (the median by which the solid metals' calculated surface energies exceed their liquids' measured surface tensions), were 1.3 J/m² too high on average, and their differences hardly beat predicting none (1.15 against 1.26 J/m²). The work functions of 41 faces, nearly all of elements, were 0.31 eV off, and 0.11 eV too low on average. Works between other compounds, and the distance, are unchecked. About a fifth of the library was added after this comparison: most of its magnets, ordered alloys and semimetals, every crystal of over 24 atoms, and those with Pr, Nd or a noble gas.", "properties": {"work of separation": {"bar": "missed, with an error in a change of 1.18 J/m², against a bar of 0.45 and 1.44 for predicting no change", "least_change_taken_as_resolved": "1.45 J/m²"}, "contact potential": {"bar": "missed, with an error in a change of 0.41 eV, against a bar of 0.30 and 0.82 for predicting no change", "least_change_taken_as_resolved": "0.45 eV"}}}, "warnings": ["Nothing tests how far the two crystals would react in time, or whether this interface could be grown. Other faces, endings or oxygen contents can give very different values."], "substrate": {"formula": "TiB", "space_group": "Pnma", "lattice_lengths_A": [6.101, 3.047, 4.554], "face": "(210)", "cells_in_the_ending": 1, "outer_planes_before_relaxing": "Ti₂B₂, Ti₂B₂ at 0.7 Å, Ti₂B₂ at 2.2 Å, Ti₂B₂ at 2.9 Å", "on_the_relaxed_bare_face": "each element's outermost atom lies at a depth of 0.0 Å for B and 0.1 Å for Ti", "bare_work_function_eV": 4.32}, "film": {"formula": "Cr3Si", "space_group": "Pm-3n", "lattice_lengths_A": [4.466, 4.466, 4.466], "face": "(100)", "cells_in_the_ending": 1, "outer_planes_before_relaxing": "Cr, Cr₂Si at 1.1 Å, Cr at 2.2 Å", "on_the_relaxed_bare_face": "each element's outermost atom lies at a depth of 0.0 Å for Cr and 0.8 Å for Si", "note": "The lattice lengths are the unstrained crystal's, and the bare levels the strained film's.", "bare_work_function_eV": 4.11}, "fit": "2 cells of Cr₃Si(100) on 1 of TiB(210), with [010] along [001], in 39.3 Å² and 96 atoms; the film is strained by +2.0% and −3.5% in the plane and +0.7% along its normal", "values": {"work_of_separation_J_per_m2": 5.23, "shortest_distance_across_A": 2.05, "contact_potential_eV": -0.21}, "standard_errors": {"work_of_separation_J_per_m2": 0.05, "contact_potential_eV": 0.35, "shortest_distance_across_A": 0.02}, "definitions": {"work_of_separation_J_per_m2": "The energy to part the interface into two relaxed slabs, with the film still strained.", "shortest_distance_across_A": "The shortest distance between an atom of the substrate and one of the film.", "contact_potential_eV": "The film's work function less the substrate's, on the bare faces that join.", "standard_errors": "Rough allowances for tied endings, a field in a slab, charge in r²SCAN's bands or a semimetal's gap on the k-mesh. They aren't statistical, and leave out the method's own error."}, "search": ["the learned potential PET-MAD, with D3's dispersion, relaxed 32 placings of 2 pairs of endings, and has a work of separation of 5.62 J/m² for this one", "TiB ends, before relaxing and in one cell of its face, in Ti₂B₂, Ti₂B₂ at 0.7 Å, Ti₂B₂ at 2.2 Å, Ti₂B₂ at 2.9 Å", "Cr₃Si ends, before relaxing and in one cell of its face, in Cr, Cr₂Si at 1.1 Å, Cr at 2.2 Å"], "other_endings": ["in the same DFT with Cr₃Si ending in Cr₂Si, Cr at 1.1 Å, Cr₂Si at 2.2 Å, which ranks 0.16 J/m² behind: contact potential +0.49 eV and work of separation 5.13 J/m², with a bare work function of 4.81 eV for Cr₃Si and Si–B nearest across (its joined cell's furthest atom, of Cr, moved 0.27 Å)", "another pair of endings ties with the first, in this ranking or in the potential's alone, so its values could have come first"], "bonding": "shortest distance across 2.05 Å (Cr–B, the film's atom first); contacts within 1.17 times their covalent radii and 0.7 Å of both atoms' shortest: Cr–B 15.3 per nm² at 2.05–2.26 Å, Cr–Ti 20.4 per nm² at 2.52–3.15 Å, Si–Ti 5.1 per nm² at 2.56 Å", "structure": {"cell_A": [[4.554, 0.0, 0.0], [0.0, 8.623, 0.0], [0.0, 0.0, 38.4]], "symbols": "B B Ti Ti Ti Ti B B B B Ti Ti Ti Ti B B B B Ti Ti Ti Ti B B B B Ti Ti Ti Ti B B B B Ti Ti Ti Ti B B B B Ti Ti Ti Ti B B Cr Cr Si Cr Cr Cr Si Cr Cr Cr Si Cr Cr Cr Si Cr Cr Cr Si Cr Cr Cr Si Cr Cr Cr Si Cr Cr Cr Si Cr Cr Cr Si Cr Cr Cr Si Cr Cr Cr Si Cr Cr Cr Si Cr", "substrate_atoms": 48, "positions_from_the_learned_potential_A": [[1.78, 4.7, 6.78], [0.5, 0.39, 6.78], [0.6, 6.72, 6.84], [1.68, 2.41, 6.84], [3.98, 4.13, 7.34], [2.85, 8.44, 7.34], [2.69, 6.06, 7.45], [4.14, 1.75, 7.45], [1.82, 6.9, 8.81], [0.46, 2.58, 8.81], [0.57, 0.23, 9.03], [1.71, 4.54, 9.03], [4.0, 6.25, 9.43], [2.83, 1.94, 9.43], [2.73, 8.23, 9.63], [4.1, 3.92, 9.63], [1.83, 0.42, 10.97], [0.45, 4.73, 10.97], [0.56, 2.39, 11.15], [1.71, 6.7, 11.15], [4.0, 8.4, 11.59], [2.83, 4.09, 11.59], [2.73, 1.75, 11.77], [4.1, 6.07, 11.77], [1.82, 2.57, 13.11], [0.46, 6.88, 13.11], [0.56, 4.54, 13.29], [1.72, 0.23, 13.29], [3.99, 1.93, 13.73], [2.84, 6.24, 13.73], [2.73, 3.91, 13.92], [4.1, 8.22, 13.92], [1.8, 4.72, 15.25], [0.47, 0.41, 15.25], [0.54, 6.7, 15.41], [1.73, 2.39, 15.41], [3.97, 4.09, 15.9], [2.86, 8.41, 15.9], [2.7, 6.06, 16.05], [4.13, 1.75, 16.05], [1.79, 6.91, 17.33], [0.49, 2.6, 17.33], [0.6, 0.27, 17.64], [1.68, 4.58, 17.64], [3.92, 6.21, 17.98], [2.92, 1.9, 17.98], [2.74, 8.23, 18.25], [4.09, 3.92, 18.25], [3.42, 8.06, 31.38], [3.42, 5.77, 31.37], [1.14, 0.45, 31.62], [1.15, 6.92, 30.58], [2.25, 0.45, 29.31], [0.04, 0.45, 29.31], [3.42, 6.92, 29.27], [1.15, 6.92, 28.25], [3.42, 8.01, 27.08], [3.42, 5.83, 27.08], [1.15, 0.45, 27.08], [1.15, 6.92, 25.96], [2.28, 0.45, 24.85], [0.02, 0.45, 24.85], [3.42, 6.92, 24.85], [1.15, 6.92, 23.76], [3.42, 8.01, 22.62], [3.43, 5.82, 22.61], [1.14, 0.45, 22.59], [1.2, 6.92, 21.51], [2.19, 0.44, 20.27], [4.5, 0.5, 20.33], [3.54, 6.94, 20.4], [1.39, 6.88, 19.34], [3.42, 3.75, 31.38], [3.42, 1.46, 31.37], [1.14, 4.76, 31.62], [1.15, 2.61, 30.58], [2.25, 4.76, 29.31], [0.04, 4.76, 29.31], [3.42, 2.61, 29.27], [1.15, 2.61, 28.25], [3.42, 3.7, 27.08], [3.42, 1.51, 27.08], [1.15, 4.76, 27.08], [1.15, 2.61, 25.96], [2.28, 4.76, 24.85], [0.02, 4.76, 24.85], [3.42, 2.61, 24.85], [1.14, 2.6, 23.75], [3.42, 3.7, 22.62], [3.41, 1.51, 22.61], [1.16, 4.76, 22.59], [1.1, 2.61, 21.51], [2.35, 4.81, 20.32], [0.1, 4.75, 20.27], [3.3, 2.63, 20.4], [0.9, 2.57, 19.34]], "relaxed_positions_A": [[1.78, 4.7, 6.78], [0.5, 0.39, 6.78], [0.6, 6.72, 6.84], [1.68, 2.41, 6.84], [3.98, 4.13, 7.34], [2.85, 8.44, 7.34], [2.69, 6.06, 7.45], [4.14, 1.75, 7.45], [1.82, 6.9, 8.81], [0.46, 2.58, 8.81], [0.57, 0.23, 9.03], [1.71, 4.54, 9.03], [4.0, 6.25, 9.43], [2.83, 1.94, 9.43], [2.73, 8.23, 9.63], [4.1, 3.92, 9.63], [1.83, 0.42, 10.97], [0.45, 4.73, 10.97], [0.56, 2.39, 11.15], [1.71, 6.7, 11.15], [4.0, 8.4, 11.59], [2.83, 4.09, 11.59], [2.73, 1.75, 11.77], [4.1, 6.07, 11.77], [1.82, 2.57, 13.11], [0.46, 6.88, 13.11], [0.56, 4.55, 13.3], [1.72, 0.23, 13.3], [4.0, 1.93, 13.73], [2.83, 6.24, 13.73], [2.73, 3.91, 13.93], [4.1, 8.22, 13.93], [1.81, 4.73, 15.27], [0.47, 0.42, 15.27], [0.54, 6.7, 15.42], [1.74, 2.38, 15.42], [3.98, 4.1, 15.92], [2.85, 8.41, 15.92], [2.7, 6.06, 16.06], [4.13, 1.75, 16.06], [1.79, 6.91, 17.35], [0.49, 2.6, 17.35], [0.6, 0.26, 17.64], [1.68, 4.58, 17.64], [3.92, 6.21, 18.02], [2.92, 1.9, 18.02], [2.73, 8.24, 18.25], [4.1, 3.93, 18.25], [3.41, 8.02, 31.43], [3.42, 5.73, 31.43], [1.14, 0.41, 31.68], [1.14, 6.88, 30.64], [2.25, 0.41, 29.37], [0.03, 0.41, 29.37], [3.42, 6.88, 29.33], [1.14, 6.88, 28.31], [3.42, 7.97, 27.14], [3.42, 5.79, 27.14], [1.14, 0.41, 27.14], [1.14, 6.88, 26.02], [2.27, 0.41, 24.91], [0.01, 0.41, 24.91], [3.42, 6.88, 24.91], [1.15, 6.88, 23.8], [3.41, 7.98, 22.67], [3.43, 5.79, 22.66], [1.13, 0.41, 22.63], [1.19, 6.88, 21.55], [2.17, 0.39, 20.3], [4.48, 0.46, 20.35], [3.55, 6.89, 20.47], [1.39, 6.87, 19.36], [3.41, 3.71, 31.43], [3.42, 1.42, 31.43], [1.14, 4.72, 31.68], [1.14, 2.57, 30.64], [2.25, 4.72, 29.37], [0.03, 4.72, 29.37], [3.42, 2.57, 29.33], [1.14, 2.57, 28.31], [3.42, 3.66, 27.14], [3.42, 1.48, 27.14], [1.14, 4.72, 27.14], [1.14, 2.57, 26.02], [2.27, 4.72, 24.91], [0.01, 4.72, 24.91], [3.42, 2.57, 24.91], [1.14, 2.57, 23.8], [3.43, 3.67, 22.67], [3.41, 1.47, 22.66], [1.15, 4.73, 22.63], [1.09, 2.57, 21.55], [2.36, 4.77, 20.34], [0.11, 4.7, 20.3], [3.29, 2.58, 20.47], [0.89, 2.55, 19.36]], "largest_force_eV_per_A": 0.05}, "run_times": ["structure search with the learned potential PET-MAD and D3 (96 atoms): 213 s on 16 vCPUs (AMD EPYC).", "r²SCAN+rVV10 relaxation of a slab in our DFT code, 5 runs (48 to 96 atoms): 39 to 210 s each on 16 vCPUs (AMD EPYC, Intel Xeon).", "r²SCAN+rVV10 single point of a slab in our DFT code, 5 runs (48 to 96 atoms): 27 to 218 s each on 16 vCPUs (AMD EPYC)."]}